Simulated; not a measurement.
{"formula": "ZnGa2TeO6", "space_group": "C2/c", "property": "spin–orbit splittings at the band edges", "method": {"name": "r²SCAN with spin–orbit coupling", "program": "dft", "known_error": "In our tests on 11 semiconductors with no atom heavier than tellurium, r²SCAN's split-off energies were typically 5% under the measured ones (in Carrier and Wei, arXiv:cond-mat/0403409), while its gaps are usually too narrow, and its spin splittings have had only one test against measurement (Sakano et al., arXiv:1205.3005)."}, "notes": ["The bands, and so the gap, were made self-consistent with spin–orbit coupling, with no atom moved.", "The crystal has an inversion, which with time reversal keeps every level twofold, so no band's spins are split.", "Coordinates of k are in the reciprocal axes of the conventional cell.", "The remaining notes are on the crystal's structure and ground state.", "The gap in r²SCAN is typically 20 to 30% too narrow, by our tests."], "structure": {"cell": {"a": 10.358, "b": 8.612, "c": 5.555, "beta": 103.03}, "sites": [["Zn", "4e", 0, 0.0953, 0.25], ["Ga", "8f", 0.211, 0.4021, 0.2617], ["Te", "4e", 0, 0.7188, 0.25], ["O", "8f", 0.1011, 0.1081, 0.6454], ["O", "8f", 0.1172, 0.235, 0.1015], ["O", "8f", 0.1638, 0.4317, 0.5545]], "relaxed_in": "r²SCAN", "starting_structure": "a calculated one from the Alexandria database"}, "values": {"r²SCAN_gap_without_the_coupling_eV": 3.32, "r²SCAN_gap_with_the_coupling_eV": 3.29, "valence_top_at": "near k = (0.83, 0.17, 0.17)", "conduction_bottom_at": "zone-boundary point k = (1, 0, 0)", "valence_spin_splitting_meV": 0, "valence_spin_splitting_coefficient_α_eV_Å": 0, "conduction_spin_splitting_meV": 0, "conduction_spin_splitting_coefficient_α_eV_Å": 0}, "ground_state": {"method": "r²SCAN", "program": "dft", "energy_above_hull_meV_per_atom": 72, "magnetic_order": "none"}, "notes_on_the_results": {"notes": ["Without the coupling, neither edge is a threefold level that lies clear of the other bands, so no split-off energy is given."]}, "run_times": {"this_property": ["r²SCAN+SOC single point with band energies (20 atoms, 48 k-points, with a search for the band edges over many further k-points): 17 s on 16 vCPUs (Intel Xeon)."]}}